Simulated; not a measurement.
{"material": "amorphous SiO₂/largely crystalline HfO₂ with an oxide layer of 50% Be and 50% Y", "family": "dipole layers between amorphous silica and largely crystalline hafnia", "design": {"dopant": "Be", "codopant": "Y", "share": 50}, "added_cations_1e14_per_cm2": {"Be": 3.63, "Y": 3.63}, "method": "Learned potentials made this structure. NEP89 quenched the two films, and PET-MAD relaxed them, and then, with every mass set to 25 u, melted the middle of the stack at 5000 K, held it at 3200 K for 4.5 ps, cooled it to 1400 K in 9 ps and then to 100 K, and relaxed it. r²SCAN at 500 eV (PAW, Γ point, dipole correction) then relaxed it for up to 12 steps, towards 0.12 eV/Å. Atoms tagged 0 stayed where the potentials put them, and those tagged 2 moved as one body. The undoped stacks' and crystalline oxides' values were calculated beforehand in the DFT code, with the same PAW files. A threshold shift is the vacuum step of a blank, which is the same stack with a layer of HfO₂, less this stack's.", "check_against_measurements": "This method missed its check: for six elements, differences between mean shifts were 0.32 V off, where 0.25 was allowed and predicting no change gives 0.44. That supports a large change's direction, and not its size. The other quantities are unchecked. No measured shift was compared for Be. Measured with Y alone, in other stacks: −0.14 V for 0.1 nm of its oxide, and −0.22 V for 0.7 nm (Zheng et al., IEEE Transactions on Electron Devices, 2022).", "limits": "There is no silicon channel, gate metal or fixed charge, and the layer was put at the interface by hand. The potentials have no explicit long-range electrostatics. PET-MAD's energies favour large dipoles more than r²SCAN's do, so it probably exaggerates differences between layers. The slab's free faces can set its gap. The melt's height is fixed by an assumed volume for each oxide, which the added thickness mostly repeats.", "note": "This is one small glass. Its step scatters from glass to glass by 0.6 to 1.2 V, depending on the layer, so only the mean of many is a prediction. A state's shares are as the DFT code divides it among the atoms, and another division would give other shares.", "zero_of_the_shifts": "The blank only adds HfO₂ to HfO₂, which should shift nothing, yet its vacuum step lies 0.26 ± 0.05 V from that of the stack with no layer, for an unknown cause. So the zero of these shifts is unsure by about that much, and those from the blank were mostly more negative than the measured ones. This layer's mean shift is negative from the blank and positive from the stack with no layer, so the calculation doesn't show which way it moves a threshold.", "threshold_shift_of_all_cells_V": {"mean": -0.148, "standard_error": 0.07, "cells": 128, "mean_from_the_stack_with_no_layer": 0.117}, "r2SCAN": {"vacuum_step_hafnia_less_silica_eV": -1.534, "slab_gap_eV": 4.362, "highest_filled_state_shares": {"O": 0.95, "Si": 0.05, "Hf": 0.0, "Y": 0.0, "Be": 0.0}, "lowest_empty_state_shares": {"O": 0.44, "Si": 0.0, "Hf": 0.55, "Y": 0.01, "Be": 0.01}, "threshold_shift_V": 0.738, "largest_force_left_eV_per_angstrom": 0.06, "dopants": {"Be": {"effective_coordination_number": 3.19, "oxygen_bond_angstrom": 1.599, "share_of_its_oxygens_on_Si": 0.23, "share_of_its_oxygens_on_Hf": 0.69}, "Y": {"effective_coordination_number": 5.12, "oxygen_bond_angstrom": 2.255, "share_of_its_oxygens_on_Si": 0.19, "share_of_its_oxygens_on_Hf": 0.69}}, "Si_O_Si_bridges": 43, "oxygens_on_one_Si": 10, "O_O_bonds": 0}, "structure_from_the_learned_potentials": {"cell_angstrom": [10.5, 10.5, 28.0], "elements": "O Si O O Si O O O Si O O O Si Si O O Si O O Si Si Si O O O O O O O Si Si O O Si O Si Si O Si O O O O O O O Si O O Si O Si O Si O Si O O O Si O O O Si O O Si Si O O O O O O Hf O O Hf O Hf O Hf O O Hf O O O O O O Hf O O Hf Hf O O Hf O Hf O O O O O O Hf Hf Hf O Hf O Hf Hf O Hf O O O O Hf O O O Hf Hf O O Hf O O O Hf O O Hf O O O Hf O O O O O Y O Y Be Y Be O Y O Be O O O O Be O", "tags": "111010011110011110000000011011011100110100001000111110100110100100001011222122221211212122112121111122112111112221121122112212211222121112221221111111111111111111", "positions_angstrom": [[5.135, 7.867, 17.207], [7.642, 9.223, 15.406], [5.91, 6.099, 8.906], [5.727, 4.44, 7.108], [3.041, 8.042, 10.863], [9.86, 3.636, 5.708], [4.069, 10.345, 7.447], [7.276, 7.687, 9.962], [0.691, 1.838, 11.691], [6.832, 3.816, 9.442], [3.313, 7.238, 12.212], [3.89, 1.062, 5.104], [5.192, 7.603, 5.892], [6.092, 0.873, 10.759], [0.739, 5.078, 9.824], [3.218, 5.728, 8.894], [1.662, 6.182, 9.07], [2.062, 2.992, 5.457], [9.553, 6.292, 5.866], [6.739, 4.906, 8.266], [4.602, 10.347, 5.902], [10.162, 10.208, 6.334], [0.714, 2.523, 7.644], [4.682, 3.587, 5.02], [3.867, 2.398, 7.363], [8.899, 9.447, 14.411], [2.168, 1.338, 12.114], [0.279, 1.008, 5.537], [8.878, 2.261, 8.898], [8.392, 8.543, 9.142], [3.622, 2.554, 5.743], [1.73, 7.53, 10.0], [4.733, 1.153, 11.618], [7.499, 8.6, 11.3], [6.201, 0.14, 6.069], [4.479, 6.776, 8.736], [10.33, 6.189, 13.785], [0.473, 1.467, 10.127], [4.22, 1.172, 8.389], [3.115, 1.16, 9.575], [7.399, 4.626, 5.132], [4.439, 8.884, 5.194], [8.222, 4.952, 7.579], [5.248, 6.187, 5.098], [5.657, 1.079, 9.182], [1.017, 6.368, 7.574], [5.783, 4.693, 5.516], [9.318, 7.638, 8.202], [10.457, 5.889, 12.203], [10.484, 4.638, 11.179], [2.954, 9.609, 11.24], [3.256, 0.68, 11.128], [10.049, 1.193, 12.604], [8.778, 4.847, 6.033], [6.52, 9.906, 11.303], [7.301, 9.563, 6.572], [8.658, 9.953, 5.793], [0.788, 3.445, 11.906], [0.664, 7.408, 14.35], [10.303, 7.266, 6.958], [7.326, 1.896, 11.061], [10.142, 0.188, 7.888], [4.367, 7.405, 7.263], [8.045, 2.988, 10.08], [7.586, 9.566, 8.174], [0.325, 8.695, 6.304], [10.347, 1.604, 8.656], [0.586, 2.57, 6.029], [8.999, 4.037, 10.88], [6.732, 8.081, 6.169], [8.931, 9.201, 10.578], [4.319, 7.921, 9.852], [8.754, 9.499, 20.965], [5.255, 6.776, 21.165], [1.755, 8.251, 22.55], [6.828, 0.313, 19.184], [3.496, 1.855, 22.974], [0.001, 0.414, 21.444], [5.248, 4.247, 20.968], [0.001, 5.663, 21.451], [5.997, 5.724, 13.852], [5.257, 8.25, 22.555], [3.323, 5.484, 19.382], [7.984, 8.353, 16.781], [7.002, 0.412, 21.452], [1.997, 8.086, 17.153], [7.0, 1.852, 22.979], [8.538, 2.909, 17.342], [0.005, 9.546, 22.918], [1.752, 6.776, 21.162], [7.322, 5.421, 19.217], [0.06, 1.395, 17.592], [1.751, 1.527, 21.158], [10.332, 7.972, 18.583], [8.749, 2.999, 22.555], [1.828, 9.329, 18.814], [5.209, 10.409, 17.079], [3.504, 0.149, 19.232], [6.789, 6.638, 17.675], [1.732, 5.454, 17.401], [1.749, 2.998, 22.552], [7.008, 9.546, 22.928], [10.476, 1.181, 15.53], [8.881, 0.26, 17.565], [3.504, 7.106, 22.974], [3.592, 3.133, 18.757], [6.166, 8.696, 14.957], [8.965, 4.235, 18.866], [9.036, 1.044, 14.28], [3.43, 6.706, 17.677], [0.001, 1.852, 22.975], [3.502, 5.663, 21.449], [8.754, 6.777, 21.164], [2.038, 4.424, 15.667], [1.756, 4.015, 18.9], [8.751, 1.529, 21.162], [8.81, 4.43, 15.599], [0.117, 0.046, 19.302], [3.507, 9.549, 22.926], [0.006, 7.104, 22.979], [6.986, 8.161, 19.105], [8.769, 9.196, 18.807], [5.26, 9.497, 20.969], [5.252, 1.525, 21.165], [9.456, 5.532, 17.315], [8.756, 8.25, 22.552], [7.002, 5.662, 21.453], [1.714, 0.179, 17.227], [7.171, 5.306, 16.201], [3.502, 0.413, 21.448], [6.992, 4.295, 22.929], [1.758, 9.498, 20.965], [5.088, 5.315, 17.741], [5.249, 3.0, 22.554], [7.33, 0.393, 15.54], [3.467, 3.118, 15.341], [7.003, 1.246, 17.329], [8.743, 4.249, 20.971], [7.006, 7.102, 22.98], [1.749, 4.247, 20.968], [5.19, 9.323, 18.876], [10.494, 4.294, 22.925], [3.498, 4.298, 22.926], [0.03, 2.846, 19.1], [0.28, 4.795, 14.681], [1.502, 2.944, 17.05], [3.623, 1.655, 17.173], [8.718, 6.017, 14.146], [4.58, 7.382, 13.866], [7.319, 6.422, 13.449], [5.308, 4.362, 15.513], [4.968, 9.17, 15.971], [3.627, 9.044, 15.111], [1.512, 9.139, 15.36], [3.517, 8.113, 19.171], [4.503, 4.412, 19.001], [7.27, 7.702, 12.591], [3.528, 5.866, 15.5], [5.673, 2.599, 16.903], [8.22, 2.89, 14.556], [10.462, 6.45, 18.162], [0.104, 5.44, 19.392]]}, "structure_after_r2SCAN": {"cell_angstrom": [10.5, 10.5, 28.0], "elements": "O Si O O Si O O O Si O O O Si Si O O Si O O Si Si Si O O O O O O O Si Si O O Si O Si Si O Si O O O O O O O Si O O Si O Si O Si O Si O O O Si O O O Si O O Si Si O O O O O O Hf O O Hf O Hf O Hf O O Hf O O O O O O Hf O O Hf Hf O O Hf O Hf O O O O O O Hf Hf Hf O Hf O Hf Hf O Hf O O O O Hf O O O Hf Hf O O Hf O O O Hf O O Hf O O O Hf O O O O O Y O Y Be Y Be O Y O Be O O O O Be O", "tags": "111010011110011110000000011011011100110100001000111110100110100100001011222122221211212122112121111122112111112221121122112212211222121112221221111111111111111111", "positions_angstrom": [[5.093, 8.137, 17.128], [7.572, 9.467, 15.325], [5.924, 6.118, 8.894], [5.727, 4.44, 7.108], [3.025, 8.061, 10.846], [9.86, 3.636, 5.708], [4.069, 10.345, 7.447], [7.31, 7.706, 9.993], [0.719, 1.929, 11.663], [6.844, 3.84, 9.458], [3.251, 7.244, 12.194], [3.89, 1.062, 5.104], [5.192, 7.603, 5.892], [6.086, 0.926, 10.749], [0.718, 5.128, 9.807], [3.217, 5.735, 8.906], [1.664, 6.208, 9.062], [2.062, 2.992, 5.457], [9.553, 6.292, 5.866], [6.739, 4.906, 8.266], [4.602, 10.347, 5.902], [10.162, 10.208, 6.334], [0.714, 2.523, 7.644], [4.682, 3.587, 5.02], [3.867, 2.398, 7.363], [8.84, 9.676, 14.341], [2.171, 1.376, 12.108], [0.279, 1.008, 5.537], [8.877, 2.255, 8.922], [8.404, 8.556, 9.136], [3.622, 2.554, 5.743], [1.724, 7.577, 9.958], [4.729, 1.182, 11.62], [7.541, 8.69, 11.28], [6.201, 0.14, 6.069], [4.479, 6.776, 8.736], [10.317, 6.365, 13.73], [0.511, 1.515, 10.112], [4.22, 1.172, 8.389], [3.117, 1.15, 9.572], [7.399, 4.626, 5.132], [4.439, 8.884, 5.194], [8.222, 4.952, 7.579], [5.248, 6.187, 5.098], [5.658, 1.129, 9.174], [1.017, 6.368, 7.574], [5.783, 4.693, 5.516], [9.318, 7.638, 8.202], [10.439, 5.984, 12.163], [10.489, 4.702, 11.174], [2.961, 9.625, 11.255], [3.255, 0.697, 11.128], [10.036, 1.353, 12.564], [8.778, 4.847, 6.033], [6.523, 9.96, 11.256], [7.301, 9.563, 6.572], [8.658, 9.953, 5.793], [0.854, 3.535, 11.878], [0.632, 7.61, 14.27], [10.303, 7.266, 6.958], [7.312, 1.946, 11.089], [10.142, 0.188, 7.888], [4.367, 7.405, 7.263], [8.057, 3.013, 10.096], [7.586, 9.566, 8.174], [0.325, 8.695, 6.304], [10.347, 1.604, 8.656], [0.586, 2.57, 6.029], [9.021, 4.049, 10.899], [6.732, 8.081, 6.169], [8.952, 9.274, 10.534], [4.313, 7.924, 9.853], [8.737, 9.83, 20.905], [5.238, 7.107, 21.104], [1.738, 8.581, 22.49], [6.809, 0.598, 19.127], [3.48, 2.185, 22.913], [-0.016, 0.744, 21.383], [5.231, 4.577, 20.907], [-0.016, 5.993, 21.39], [5.978, 5.969, 13.847], [5.24, 8.58, 22.494], [3.3, 5.796, 19.326], [7.904, 8.619, 16.712], [6.986, 0.743, 21.391], [1.886, 8.327, 17.145], [6.984, 2.182, 22.919], [8.543, 3.164, 17.306], [-0.012, 9.876, 22.857], [1.736, 7.106, 21.102], [7.321, 5.724, 19.156], [0.029, 1.672, 17.541], [1.734, 1.857, 21.098], [10.218, 8.264, 18.55], [8.732, 3.329, 22.494], [1.807, 9.639, 18.764], [5.18, 10.665, 17.014], [3.48, 0.458, 19.174], [6.746, 6.905, 17.605], [1.78, 5.672, 17.314], [1.732, 3.328, 22.491], [6.991, 9.876, 22.867], [10.444, 1.357, 15.475], [8.853, 0.528, 17.508], [3.487, 7.437, 22.913], [3.566, 3.436, 18.69], [6.096, 8.959, 14.878], [8.955, 4.524, 18.813], [9.002, 1.26, 14.226], [3.39, 6.993, 17.606], [-0.016, 2.182, 22.915], [3.486, 5.993, 21.388], [8.737, 7.107, 21.103], [2.044, 4.655, 15.602], [1.734, 4.299, 18.844], [8.734, 1.86, 21.101], [8.802, 4.648, 15.574], [0.104, 0.358, 19.245], [3.49, 9.879, 22.865], [-0.011, 7.434, 22.918], [6.928, 8.44, 19.055], [8.692, 9.497, 18.771], [5.243, 9.827, 20.908], [5.236, 1.856, 21.105], [9.476, 5.785, 17.248], [8.739, 8.58, 22.491], [6.985, 5.992, 21.392], [1.694, 0.444, 17.173], [7.169, 5.545, 16.172], [3.485, 0.743, 21.388], [6.975, 4.625, 22.868], [1.742, 9.828, 20.904], [5.065, 5.599, 17.691], [5.232, 3.331, 22.493], [7.292, 0.636, 15.476], [3.461, 3.344, 15.313], [6.98, 1.504, 17.254], [8.726, 4.579, 20.91], [6.989, 7.433, 22.919], [1.732, 4.578, 20.908], [5.162, 9.603, 18.817], [10.477, 4.625, 22.864], [3.481, 4.628, 22.865], [0.012, 3.142, 19.06], [0.272, 4.991, 14.637], [1.459, 3.192, 16.992], [3.599, 1.918, 17.129], [8.715, 6.202, 14.116], [4.509, 7.579, 13.841], [7.315, 6.619, 13.461], [5.308, 4.592, 15.46], [4.915, 9.412, 15.914], [3.547, 9.258, 15.094], [1.436, 9.368, 15.319], [3.494, 8.416, 19.1], [4.459, 4.722, 18.928], [7.357, 7.877, 12.614], [3.521, 6.106, 15.433], [5.665, 2.871, 16.876], [8.201, 3.107, 14.543], [10.354, 6.77, 18.136], [0.094, 5.756, 19.329]]}, "run_times": ["melt and quench of 2 cells with the learned potential PET-MAD, 64 runs (162 atoms): 2,547 to 5,842 s each on 4 vCPUs (AMD EPYC, Intel Xeon).", "r²SCAN relaxation, 128 runs (162 atoms): 96 to 943 s each on 16 vCPUs (AMD EPYC, Intel Xeon).", "HSE06 single point, 4 runs (162 atoms): 410 to 901 s each on 16 vCPUs (AMD EPYC, Intel Xeon)."]}